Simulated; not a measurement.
{"formula": "Y4MgSe7", "space_group": "Cm", "property": "Seebeck coefficient against doping and temperature", "of": {"carriers": "holes"}, "method": {"name": "Boltzmann equation at a constant relaxation time, on r²SCAN's bands with spin–orbit coupling and without rVV10", "program": "The DFT code and BoltzTraP2 26.3.1", "known_error": "In our tests on 18 doped crystals with gaps under 1 eV in r²SCAN, it missed 76 measured coefficients by 24 μV/K in the median, and nine in ten by under 100. Our checks add no k-points between the lines that a note describes, so a value can occasionally be off by several times what they show, above all where many bands cross near an edge, as in a supercell."}, "notes": ["Each mass is that of one parabolic band with as many holes and the same conductivity or Seebeck coefficient. Those are of the holes alone, and count the undoped crystal's own among them.", "The values without an axis are for grains of all orientations side by side. In so low a symmetry the axes are the conductivity's principal ones, which are found anew at each doping and temperature.", "While one sign of carrier conducts, the coefficient depends on how the relaxation time changes with energy, and not on its length. The second set of values has scattering in proportion to the density of states, which in doped crystals missed measurements by more, nearly always falling short, and sometimes had the wrong sign.", "The highest power factor is sought among the dopings of 10¹⁷ to 10²¹ per cm³ that give the coefficient the carriers' own sign, and leave the Fermi level within 0.5 eV of the gap.", "Doping only moves the Fermi level in the static crystal's bands, which is crude at 10²¹ per cm³. Phonon drag and polarons are left out, and whether the crystal can be so doped or so heated isn't calculated."], "caution": "Some of these results are doubtful; see the notes after them.", "structure": {"cell": {"a": 13.087, "b": 3.947, "c": 11.987, "beta": 105.2}, "sites": [["Y", "2a", 0, 0, 0], ["Y", "2a", 0.1191, 0, 0.4373], ["Y", "2a", 0.3066, 0, 0.2003], ["Y", "2a", 0.693, 0, 0.7956], ["Mg", "2a", 0.8896, 0, 0.583], ["Se", "2a", 0.0361, 0, 0.7827], ["Se", "2a", 0.2728, 0, 0.6521], ["Se", "2a", 0.3386, 0, 0.9531], ["Se", "2a", 0.507, 0, 0.5177], ["Se", "2a", 0.6611, 0, 0.056], ["Se", "2a", 0.7492, 0, 0.3647], ["Se", "2a", 0.9657, 0, 0.2215]], "relaxed_in": "r²SCAN+rVV10", "starting_structure": "a calculated one from the Alexandria database"}, "values": {"net_doping_per_cm3": [1e+18, 1e+19, 1e+20, 1e+21], "seebeck_coefficient_microvolt_per_K": {"300 K": [451, 258, 98, 29], "600 K": [547, 351, 168, 54], "900 K": [542, 408, 219, 77]}, "seebeck_coefficient_with_scattering_by_density_of_states_microvolt_per_K": {"300 K": [395, 204, 58, -6], "600 K": [487, 291, 113, 0], "900 K": [470, 342, 155, 12]}, "seebeck_coefficient_by_axis_microvolt_per_K": {"best conducting": {"300 K": [449, 256, 95, 13], "600 K": [540, 343, 159, 28], "900 K": [585, 393, 202, 45]}, "second": {"300 K": [450, 258, 100, 44], "600 K": [553, 356, 177, 74], "900 K": [532, 422, 236, 98]}, "third": {"300 K": [462, 270, 115, 46], "600 K": [574, 378, 198, 84], "900 K": [409, 446, 260, 116]}}, "conductivity_over_relaxation_time_1e18_per_ohm_m_s": {"300 K": [0.047, 0.47, 4.1, 25], "600 K": [0.041, 0.4, 3.7, 24], "900 K": [0.038, 0.35, 3.3, 23]}, "conductivity_over_relaxation_time_by_axis_1e18_per_ohm_m_s": {"best conducting": {"300 K": [0.097, 0.95, 8.3, 39], "600 K": [0.081, 0.8, 7.2, 36], "900 K": [0.069, 0.66, 6.1, 32]}, "second": {"300 K": [0.029, 0.28, 2.5, 19], "600 K": [0.025, 0.25, 2.3, 19], "900 K": [0.025, 0.23, 2.2, 18]}, "third": {"300 K": [0.016, 0.16, 1.6, 18], "600 K": [0.016, 0.16, 1.7, 17], "900 K": [0.021, 0.17, 1.7, 17]}}, "undoped_seebeck_coefficient_microvolt_per_K": {"600 K": -21, "900 K": -38}, "undoped_seebeck_coefficient_with_scattering_by_density_of_states_microvolt_per_K": {"600 K": -40, "900 K": -112}, "undoped_seebeck_coefficient_by_axis_microvolt_per_K": {"best conducting": {"600 K": -676, "900 K": -469}, "second": {"600 K": 880, "900 K": 661}, "third": {"600 K": -205, "900 K": -155}}, "undoped_conductivity_over_relaxation_time_1e18_per_ohm_m_s": {"600 K": 0.0004, "900 K": 0.015}, "undoped_conductivity_over_relaxation_time_by_axis_1e18_per_ohm_m_s": {"best conducting": {"600 K": 0.00048, "900 K": 0.02}, "second": {"600 K": 0.00041, "900 K": 0.014}, "third": {"600 K": 0.0003, "900 K": 0.012}}, "undoped_carriers_of_each_sign_per_cm3": {"600 K": 4800000000000000.0, "900 K": 2e+17}, "fermi_level_below_the_valence_band_top_eV": {"300 K": [-0.07, -0.01, 0.09, 0.36], "600 K": [-0.2, -0.08, 0.07, 0.35], "900 K": [-0.36, -0.18, 0.02, 0.33]}, "conductivity_mass_in_electron_masses": {"300 K": [0.59, 0.6, 0.68, 1.1], "600 K": [0.69, 0.7, 0.75, 1.2], "900 K": [0.8, 0.8, 0.85, 1.3]}, "seebeck_mass_in_electron_masses": {"300 K": [0.72, 0.72, 0.76, 0.95], "600 K": [0.76, 0.76, 0.78, 0.91], "900 K": [0.8, 0.8, 0.81, 0.89]}, "highest_power_factor_over_relaxation_time_1e10_W_per_m_K2_s": {"300 K": 4.2, "600 K": 11, "900 K": 18}, "doping_at_that_power_factor_per_cm3": {"300 K": 5e+19, "600 K": 1e+20, "900 K": 3e+20}, "seebeck_coefficient_at_that_power_factor_microvolt_per_K": {"300 K": 139, "600 K": 145, "900 K": 151}, "gap_of_these_bands_eV": 0.96}, "ground_state": {"method": "r²SCAN+rVV10", "program": "dft", "energy_above_hull_meV_per_atom": 15, "magnetic_order": "none"}, "notes_on_the_results": {"notes": ["The undoped crystal's own electrons and holes change the coefficient by 10 μV/K or more up to 10¹⁸ per cm³ at 900 K, and the second set's often at heavier doping and lower temperature too. Those values hang on the gap, and on giving electrons and holes the same relaxation time. r²SCAN usually makes a gap too narrow. HSE06 gives these bands a gap of 1.31 eV.", "The bands have a gap of 0.96 eV, against a gap of 1.01 eV without spin–orbit coupling.", "Within 0.3 eV of their top, the valence bands have maxima at Γ (one valley).", "The sums count the calculated bands' states within 1.2 eV of the band edges, with BoltzTraP2's limit on the Fermi function's argument (fd._FD_XMAX) set to 60. For the second set, our script finds the mean squared velocity at each energy in bins of 0.005 meV, on up to eight randomly shifted k-meshes.", "BoltzTraP2 interpolated the bands from 1,100 k-points that symmetry leaves distinct, and misses further points near the edges by about 1 meV. The crystal's lattice planes lie up to 11.6 Å apart, so each k-point near a band edge was put on a line of 16 across the zone, at right angles to those planes. As a check, the sums were repeated with lines of half as many, and with a Fourier series that is smoother from one line to the next, each time with other random shifts. That changes the given tables of Seebeck coefficients and conductivities by 1% or less, with a coefficient's size taken as at least 86 μV/K and at most 500.", "The undoped values hang on the gap, and the coefficient above all on the assumption that electrons and holes have the same relaxation time. At 600 K they hold only for a perfect crystal, since a real one's defects can outnumber so few carriers. At 300 K so few carriers cross the gap that they aren't given.", "The remaining notes are on the crystal's structure and ground state.", "At its size, the gap in r²SCAN+rVV10 is typically 20 to 40% too narrow, by our tests, and can be under half the real one."]}, "run_times": {"this_property": ["r²SCAN single point, 2 runs (12 atoms): 13 s (36 k-points) and 32 s (120 k-points) on 4 vCPUs (AMD EPYC).", "r²SCAN single point with band energies (12 atoms, 36 k-points, bands at 98 k-points): 19 s on 16 vCPUs (AMD EPYC).", "r²SCAN single point with band energies (12 atoms, 36 k-points, bands at 31 k-points): 23 s on 4 vCPUs (AMD EPYC).", "r²SCAN+SOC single point with band energies, 3 runs (12 atoms, 36 k-points): from 31 s (bands at 39 k-points) to 2.5 min (bands at 108 k-points) on 16 vCPUs (Intel Xeon), summing to 4.4 min.", "r²SCAN+SOC single point with band energies, 4 runs (12 atoms, 36 k-points, bands at 212 k-points): 3.5 to 17 min each on 16 vCPUs (Intel Xeon), summing to 50 min.", "BoltzTraP2, band interpolation and Boltzmann transport, 3 runs (12 atoms, 16 bands): from 33 s (560 irreducible k-points) to 76 s (1,100 irreducible k-points) on 4 vCPUs (AMD EPYC), summing to 2.9 min.", "BoltzTraP2, band interpolation and search for valleys (12 atoms, 16 bands, 258 irreducible k-points): 4 s on 4 vCPUs (Intel Xeon).", "Together these used 15 vCPU-hours."]}}